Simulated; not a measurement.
{"formula": "CaCu4Ge2", "space_group": "R-3m", "property": "electric field gradients and quadrupole couplings", "method": {"name": "r²SCAN", "program": "dft", "known_error": "In our tests on 74 crystals, 83 quadrupole couplings of various elements lay typically 10% from the measured ones, and within 25% four times in five, though small ones can be far off."}, "notes": ["The gradients are for atoms at rest. Vzz is the tensor's principal value of largest size. A coupling is the size of eQVzz/h, for the isotope's tabulated quadrupole moment Q (Stone, IAEA, INDC(NDS)-0833, 2021). A site's number counts its element's sites in the structure's order."], "caution": "Some of these results are doubtful; see the notes after them.", "structure": {"cell": {"a": 4.076, "c": 23.342}, "sites": [["Ca", "3a", 0, 0, 0], ["Cu", "6c", 0, 0, 0.143], ["Cu", "6c", 0, 0, 0.4441], ["Ge", "6c", 0, 0, 0.2491]], "relaxed_in": "r²SCAN", "starting_structure": "a calculated one from the Alexandria database"}, "values": {"sites": {"Ca": {"Vzz_1e21_V_per_m2": -0.61, "asymmetry": 0.0, "isotope": "43Ca", "quadrupole_coupling_size_MHz": 0.603, "highest_NQR_line_MHz": 0.129}, "Cu1": {"Vzz_1e21_V_per_m2": 1.09, "asymmetry": 0.0, "Vzz_axis": "along c (towards a neighbouring Ge)", "isotope": "63Cu", "quadrupole_coupling_size_MHz": 5.82, "highest_NQR_line_MHz": 2.91}, "Cu2": {"Vzz_1e21_V_per_m2": 1.71, "asymmetry": 0.0, "Vzz_axis": "along c (towards a neighbouring Cu)", "isotope": "63Cu", "quadrupole_coupling_size_MHz": 9.1, "highest_NQR_line_MHz": 4.55}, "Ge": {"Vzz_1e21_V_per_m2": -5.22, "asymmetry": 0.0, "isotope": "73Ge", "quadrupole_coupling_size_MHz": 24.7, "highest_NQR_line_MHz": 4.12}}}, "ground_state": {"method": "r²SCAN", "program": "dft", "energy_above_hull_meV_per_atom": 52, "magnetic_order": "none"}, "notes_on_the_results": {"notes": ["By Löwdin's projections, Cu1's d orbitals hold 9.75 electrons, and dxy + dx²−y² − (dxz + dyz)/2 − dz² is +0.02, with z along the axis of Vzz; Cu2's d orbitals hold 9.74 electrons, and dxy + dx²−y² − (dxz + dyz)/2 − dz² is −0.07, with z along the axis of Vzz. These counts move charge from anions to cations, so they compare only between sites with like neighbours, and to about 0.03 electron. A positive imbalance makes Vzz more positive, but uneven p orbitals, which aren't counted, often outweigh it.", "At Ca and Ge, a coarser mesh of k-points may change the gradient by up to a quarter, or by 0.04 × 10²¹ V/m² where it is small."]}, "run_times": {"this_property": ["r²SCAN single point with electric field gradients (7 atoms, 4,000 k-points): 15 s on 16 vCPUs (AMD EPYC).", "r²SCAN single point with electric field gradients (7 atoms, 2,048 k-points): 26 s on 4 vCPUs (AMD EPYC).", "r²SCAN single point (7 atoms, 864 k-points): 20 s on 4 vCPUs (AMD EPYC).", "Together these used 7.1 vCPU-minutes."]}}